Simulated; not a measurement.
{"formula": "SrAgScTe3", "space_group": "P2_1/m", "property": "relaxed structure and formation energy", "method": {"name": "r²SCAN+rVV10", "program": "dft"}, "notes": ["A learned potential took the relaxation's first steps, and DFT finished it. No distortion of lower symmetry was looked for, except any that an order of spins or orbitals brings, so the crystal may be unstable against one.", "The values with spin–orbit coupling rest on a further run, with no atom moved. All the others leave it out.", "The hull is built from a list of measured and predicted phases of these elements, in the same method. Most of those were relaxed by a learned potential and then loosely by DFT, which in a few left the potential's cell as it was.", "In our tests the cohesive energies of 22 transition metals missed by 0.4 eV per atom on average, and a compound carries its elements' errors in proportion.", "A label such as Te1 counts that element's sites, in the structure's order.", "r²SCAN+rVV10 puts Cu's and Ag's filled d levels too high, so such a compound's gap is typically 0.6 to 1.1 eV too narrow, and can close.", "With spin–orbit coupling a gap in r²SCAN+rVV10 is usually too narrow, so it needn't be nearer the real one than the gap without."], "caution": "Some of these results are doubtful; see the notes after them.", "values": {"formation_energy_eV_per_atom": -1.313, "energy_above_hull_meV_per_atom": 0, "cohesive_energy_eV_per_atom": 4.12, "band_gap_eV": 0.59, "gap_is_direct": false, "least_direct_gap_eV": 0.67, "density_g_per_cm3": 5.89, "volume_Å3_per_atom": 29.26, "magnetic_order": "none", "formation_energy_with_spin_orbit_eV_per_atom": -1.305, "band_gap_with_spin_orbit_eV": 0.43, "least_direct_gap_with_spin_orbit_eV": 0.52, "dimensions_of_bonding": 3, "is_polar": false, "nearest_neighbours_Å": {"Ag–Te": 2.79, "Sc–Te": 2.92, "Sr–Te": 3.31}, "neighbours": {"Ag": "4 Te (1 at 2.79, 2 at 2.85 and 1 at 2.96 Å), 2 Ag at 2.86 Å and 2 Sc at 3.51 Å [AgTe₄ tetrahedron, angles 98 to 121°]", "Sr": "7 Te at 3.31 to 3.71 Å and 1 Ag at 3.65 Å [1 more Te at 4.37 Å]", "Sc": "6 Te (1 at 2.92, 2 at 2.95 and 3 at 2.96 Å) and 2 Ag at 3.51 Å [ScTe₆ octahedron, angles 84 to 102°]", "Te1": "1 Ag at 2.79 Å, 2 Sc at 2.96 Å and 3 Sr (2 at 3.36 and 1 at 3.71 Å)", "Te2": "3 Sc (2 at 2.95 and 1 at 2.96 Å) and 2 Sr at 3.31 Å", "Te3": "3 Ag (2 at 2.85 and 1 at 2.96 Å), 1 Sc at 2.92 Å and 2 Sr at 3.38 Å"}, "lowest_mixture_of_other_formulas": [{"formula": "SrSc2Te4", "space_group": "Pnma", "share_of_atoms": 0.583, "formation_energy_eV_per_atom": -1.62, "structure_is_from": "the Materials Project"}, {"formula": "Ag2Te", "space_group": "P2_1/c", "share_of_atoms": 0.25, "formation_energy_eV_per_atom": -0.081, "structure_is_from": "the Materials Project"}, {"formula": "SrTe", "space_group": "Fm-3m", "share_of_atoms": 0.167, "formation_energy_eV_per_atom": -2.04, "structure_is_from": "the Materials Project"}], "energy_above_that_mixture_meV_per_atom": -7}, "structure": {"cell": {"a": 8.539, "b": 4.307, "c": 9.882, "beta": 104.96}, "sites": [["Ag", "2e", 0.0809, 0.25, 0.0857], ["Sr", "2e", 0.207, 0.25, 0.7598], ["Sc", "2e", 0.6791, 0.25, 0.6645], ["Te", "2e", 0.0971, 0.25, 0.371], ["Te", "2e", 0.5616, 0.25, 0.3548], ["Te", "2e", 0.7252, 0.25, 0.968]], "relaxed_in": "r²SCAN+rVV10", "before_relaxation": {"source": "a calculated one from the Alexandria database", "space_group": "P2_1/m", "cell": {"a": 8.582, "b": 4.332, "c": 10.014, "beta": 104.99}, "sites": [["Ag", "2e", 0.0825, 0.25, 0.0893], ["Sr", "2e", 0.2075, 0.25, 0.7616], ["Sc", "2e", 0.6799, 0.25, 0.6658], ["Te", "2e", 0.0968, 0.25, 0.3721], ["Te", "2e", 0.5623, 0.25, 0.3572], ["Te", "2e", 0.7246, 0.25, 0.967]]}}, "notes_on_the_results": {"notes": ["With a gap as narrow as this crystal's, r²SCAN+rVV10 can put the wrong valley lowest, as it does in Ge.", "Through its 4 Te, Ag shares edges with 2 Ag, 3 Sr and 2 Sc, and corners with 2 Ag (Ag–Te–Ag 98°), 3 Sr and 1 Sc. Through its 7 Te, Sr shares faces with 2 Sr, edges with 3 Ag, 2 Sr and 4 Sc, and corners with 3 Ag and 6 Sc. Through its 6 Te, Sc shares edges with 2 Ag, 4 Sr and 4 Sc, and corners with 1 Ag and 6 Sr.", "The formation energy is relative to fcc Ag, fcc Sr (ferromagnetic in r²SCAN+rVV10, unlike the real metal; the moments lower that metal by about 8 meV per Sr atom), hcp Sc (ferromagnetic in r²SCAN+rVV10, unlike the real metal; the moments lower that metal by about 40 meV per Sc atom) and trigonal Te.", "Another structure of this formula, one from OQMD in space group Pnma, lies 5 meV per atom below the crystal, which counts as a tie, and has nearly the same volume.", "No moments survive from a start with parallel spins.", "The band gap is indirect, from Γ to the zone-boundary point k = (0, 0, 0.5). The least direct gap lies at Γ. Here k is in the reciprocal axes of the conventional cell."], "on_the_method": {"known_error": "On compounds with a large volume per atom in our tests, it missed measured formation enthalpies by 0.06 eV per atom and volumes by 1.7% on average. Its competing phases and elements may have used any of our builds. Put on one zero, their energies agreed within 0.13 meV per atom in nine of ten, but about one magnetic run in fifty ended in another state."}}, "run_times": {"relaxation_and_ground_state": ["The learned potential PET-MAD, first guess at the structure, which DFT may not use (12 atoms): 17 s on 4 vCPUs (Intel Xeon).", "r²SCAN+rVV10 single point, 2 runs (12 atoms): 19 s (36 k-points) and 29 s (30 k-points, spin-polarised) on 4 vCPUs (Intel Xeon).", "r²SCAN+rVV10 single point, 2 runs (12 atoms): 11 s (120 k-points) and 20 s (144 k-points) on 16 vCPUs (Intel Xeon).", "r²SCAN+rVV10 relaxation (12 atoms, 48 k-points, 6 steps): 17 s on 16 vCPUs (Intel Xeon).", "r²SCAN+rVV10 single point with band energies, 2 runs (12 atoms, 72 k-points): 15 s (bands at 20 k-points) and 27 s (bands at 120 k-points) on 16 vCPUs (Intel Xeon).", "r²SCAN+rVV10+SOC single point with band energies, 2 runs (12 atoms, 36 k-points): 28 s (bands at 13 k-points) and 32 s (with a search for the band edges over many further k-points) on 16 vCPUs (Intel Xeon).", "Together these used 44 vCPU-minutes."]}}